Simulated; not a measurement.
{"what": "Decomposition of CH3CHNCH3 in the gas", "formula": "C3H7N", "about": "The first step by which one uncharged molecule falls into two, in the gas, which competes with atomic layer deposition. Routes of several steps, chains of radicals, reactions between molecules and those on surfaces weren't searched, and any of them can be far faster. The molecule is a precursor, a co-reactant or a possible by-product of a cycle that deposits a conductor, and may never have been made. Formulas show which atoms are joined, and no multiple bonds.", "method": {"program": "The DFT code, in Gaussian basis sets, with all electrons and scalar relativity (X2C), but for the values that are marked as in plane waves.", "search": "The learned potential OrbMol-v2 searched each species' shapes, conformers and spins. It also ranked the breaking of every bond outside a ring, and the usual eliminations, in which an atom or group moves through a ring of up to six to another that then leaves. It sought the saddles of up to six with low products. DFT followed the loss of each ligand from a metal, and what the potential found likeliest of the rest. Retro-ene steps, those that break two bonds of a ring, and most within one alkyl group weren't searched.", "structures": "The lowest few forms of each low spin, and the saddles, were relaxed in PBE0-D3(BJ), which also gave the harmonic vibrations. That used x2c-TZVPPall on C and H, and the energies' basis on other atoms.", "energies": "Single points on those structures, each with a search for lower electronic states, in x2c-TZVPPall (quadruple zeta from K on) with added diffuse functions, and with no counterpoise correction. Open shells are unrestricted, and so is a singlet where that lowers it. Each species has the spin that is lowest in ωB97M-V, which is the main method, and a saddle has the molecule's. ωB97M(2) is a double hybrid, which can fail badly for a partly filled d shell.", "CCSD(T)": "On restricted Hartree–Fock orbitals, in x2c-TZVPPall, plus MP2's change on going to x2c-QZVPPall with added diffuse functions. Hf to Hg instead have cc-pwCVTZ-PP and cc-pwCVQZ-PP, with core potentials. The valence is correlated, with any shells just under it. It isn't extrapolated to a complete basis.", "plane_waves": "Four functionals that are used on metals' surfaces are shown for comparison, and enter no rate. They are PAW single points on the same structures and spins, with 10 Å or more between periodic images, and cutoffs centred on 510 or 570 eV. RPBE has no dispersion, and optB88-vdW is close kin to rev-vdW-DF2, so their agreement shows little.", "thermal_terms": "An ideal gas of rigid rotors with unscaled harmonic vibrations, in one conformer. The entropy of modes under about 100 cm⁻¹ is damped by Grimme's formula. All the methods share these terms, and the spin–orbit shift.", "charges_and_bond_orders": "Intrinsic charges come from the DFT code's own form of intrinsic atomic orbitals, and bond orders are Wiberg–Mayer indices in similar orbitals.", "rates": "A channel with a saddle has transition-state theory's rate, with no tunnelling. One without is a rough ceiling, as no path was calculated: the equilibrium constant, times the rate at which its products would rejoin at every collision of hard spheres 5 Å across. That ceiling and kT/h cap every channel. A barrier to rejoining, a change of spin or the need to line up can make the real rate lower by powers of ten. Each is then slowed to 100 Pa of N2 by Lindemann and Hinshelwood's formula, with strong collisions and harmonic states. They're forward rates alone, and an error of 10 kJ/mol changes one 8-fold at 300 °C. The shared entropies' error can be tenfold too, and isn't in the spread."}, "check_against_measurements": "On 36 measured main-group bond enthalpies (nearly all to H, halogens or alkyls, and none of them to Ga or In), ωB97M-V is off by a mean of 10 kJ/mol (3.1%), and passes the marks that were set beforehand. Against 5 measured rates of silanes' and aluminium alkyls' eliminations at high pressure, the rates were off by a mean factor of 18.1 in ωB97M-V, 19.8 in PBE0-D3(BJ) and 86.0 in r²SCAN-D4. As free-energy barriers, in ωB97M-V, 8 differences between them of over 0.2 eV (0.68 on average) were 29% off, and 100% had the right sign. So ωB97M-V missed our pass mark (tenfold, with differences under 50% off and 85% right in sign). No transition metal's rate was checked, nor the slowing at low pressure.", "searched": {"starts_of_the_molecule": 24, "channels_ranked_by_the_learned_potential": 6, "saddles_sought": 0, "saddles_that_it_found": 0}, "doubts": ["A molecule with a ring or a multiple bond often falls apart fastest by a shift of hydrogen, a retro-ene step or its ring's opening, which the total lacks."], "channels": [{"reaction": "CH3CHNCH3 → CH3CHN + CH3", "how": "a covalent bond breaks", "products_less_the_molecule": {"enthalpy_at_298_K_kJ_per_mol": {"ωB97M-V": 311.9, "PBE0-D3(BJ)": 306.3, "r²SCAN-D4": 281.0, "ωB97M(2)": 316.4, "CCSD(T)": 307.1}, "agreement": "They agree on its sign, and span 35 kJ/mol, or 11% of ωB97M-V's.", "the_same_in_plane_waves": {"rev-vdW-DF2": 313.7, "r²SCAN+rVV10": 282.9, "optB88-vdW": 303.2, "RPBE": 278.3}, "PBE0-D3(BJ)_entropy_at_298_K_and_1_bar_J_per_mol_K": 167}, "ceiling_on_the_forward_rate_at_300_°C": {"log10_per_s_in_100_Pa_of_N2": {"ωB97M-V": -9.6, "PBE0-D3(BJ)": -9.2, "r²SCAN-D4": -7.1, "ωB97M(2)": -10.0, "CCSD(T)": -9.2}, "in_ωB97M-V": {"at_high_pressure": {"log10_per_s": -9.5, "Arrhenius_energy_kJ_per_mol": 312, "log10_of_the_prefactor_per_s": 18.9}, "log10_of_the_share_of_10_Pa_of_this_reactant_that_this_step_alone_would_split_at_equilibrium": -7.8}}}, {"reaction": "CH3CHNCH3 → CH3CHNCH2 + H", "how": "a covalent bond breaks", "products_less_the_molecule": {"enthalpy_at_298_K_kJ_per_mol": {"ωB97M-V": 368.9, "PBE0-D3(BJ)": 351.0, "r²SCAN-D4": 341.9, "ωB97M(2)": 375.5, "CCSD(T)": 373.0}, "agreement": "They agree on its sign, and span 34 kJ/mol, or 9% of ωB97M-V's.", "the_same_in_plane_waves": {"rev-vdW-DF2": 360.2, "r²SCAN+rVV10": 342.0, "optB88-vdW": 356.5, "RPBE": 339.1}, "PBE0-D3(BJ)_entropy_at_298_K_and_1_bar_J_per_mol_K": 119}, "ceiling_on_the_forward_rate_at_300_°C": {"log10_per_s_in_100_Pa_of_N2": {"ωB97M-V": -16.7, "PBE0-D3(BJ)": -15.1, "r²SCAN-D4": -14.2, "ωB97M(2)": -17.3, "CCSD(T)": -17.1}, "in_ωB97M-V": {"at_high_pressure": {"log10_per_s": -16.7, "Arrhenius_energy_kJ_per_mol": 371, "log10_of_the_prefactor_per_s": 17.2}, "log10_of_the_share_of_10_Pa_of_this_reactant_that_this_step_alone_would_split_at_equilibrium": -11.6}}}], "these_channels_together": {"conditions": "10 Pa of the vapour in 100 Pa of N2. In ωB97M-V at 300 °C the fastest is CH3CHNCH3 → CH3CHN + CH3, which has only a ceiling. It's for single molecules, with no oligomer counted.", "fastest_of_them_at_300_°C": "the same in every method", "log10_of_the_ceiling_on_the_forward_rate_per_s": {"100 °C": {"ωB97M-V": -24.8, "PBE0-D3(BJ)": -24.0, "r²SCAN-D4": -20.5, "ωB97M(2)": -25.4, "CCSD(T)": -24.1}, "200 °C": {"ωB97M-V": -15.6, "PBE0-D3(BJ)": -15.0, "r²SCAN-D4": -12.3, "ωB97M(2)": -16.1, "CCSD(T)": -15.1}, "300 °C": {"ωB97M-V": -9.6, "PBE0-D3(BJ)": -9.2, "r²SCAN-D4": -7.1, "ωB97M(2)": -10.0, "CCSD(T)": -9.2}, "400 °C": {"ωB97M-V": -5.6, "PBE0-D3(BJ)": -5.2, "r²SCAN-D4": -3.6, "ωB97M(2)": -5.9, "CCSD(T)": -5.2}}, "spread_across_methods_in_powers_of_ten": {"100 °C": 4.9, "200 °C": 3.8, "300 °C": 2.9, "400 °C": 2.3}, "°C_at_which_the_ceiling_on_the_forward_rate_reaches_0.01_per_s": {"ωB97M-V": 530, "PBE0-D3(BJ)": 520, "r²SCAN-D4": 460, "ωB97M(2)": 540, "CCSD(T)": 520}, "°C_at_which_CH3CHNCH3 → CH3CHN + CH3_alone_would_split_1%_of_10_Pa_of_its_reactant_at_equilibrium": {"ωB97M-V": 690, "PBE0-D3(BJ)": 670, "r²SCAN-D4": 595, "ωB97M(2)": 700, "CCSD(T)": 675}}, "species": [{"species": "CH3CHNCH3", "spin_in_ωB97M-V": "singlet", "in_PBE0-D3(BJ)": {"bond_lengths_Å": {"C–H": [1.09, 1.1], "C–C": [1.49], "C–N": [1.26, 1.44]}, "dipole_moment_D": 1.49, "highest_filled_level_eV": -7.21, "orbital_gap_eV": 7.12, "zero_point_energy_kJ_per_mol": 252.8, "entropy_at_298_K_J_per_mol_K": 294, "atoms_Å": "C 0.000 0.000 0.000; H -0.821 -0.657 -0.300; H -0.441 0.796 0.607; H 0.459 0.434 -0.887; C 1.009 -0.757 0.789; H 0.650 -1.240 1.712; N 2.214 -0.850 0.435; C 3.108 -1.606 1.271; H 3.931 -0.963 1.593; H 2.624 -2.035 2.160; H 3.552 -2.415 0.685"}}, {"species": "CH3", "spin_in_ωB97M-V": "doublet", "in_PBE0-D3(BJ)": {"bond_lengths_Å": {"C–H": [1.08]}, "atoms_Å": "C 0.000 0.000 0.000; H 0.208 0.568 0.894; H -0.318 -1.029 0.076; H 0.110 0.460 -0.970"}}, {"species": "CH3CHN", "spin_in_ωB97M-V": "doublet", "in_PBE0-D3(BJ)": {"bond_lengths_Å": {"C–H": [1.09, 1.1], "C–C": [1.5], "C–N": [1.24]}, "atoms_Å": "C 0.000 0.000 0.000; H 1.041 0.235 0.211; H -0.497 -0.307 0.922; H -0.049 -0.838 -0.698; C -0.705 1.189 -0.585; H -1.769 1.067 -0.838; N -0.176 2.291 -0.800"}}, {"species": "CH3CHNCH2", "spin_in_ωB97M-V": "doublet", "in_PBE0-D3(BJ)": {"bond_lengths_Å": {"C–H": [1.08, 1.09, 1.1], "C–N": [1.31, 1.32], "C–C": [1.48]}, "atoms_Å": "C 0.000 0.000 0.000; H -0.909 -0.120 -0.595; H 0.865 0.467 -0.453; N 0.077 -0.404 1.251; C -0.961 -0.971 1.815; H -1.889 -1.107 1.246; C -0.923 -1.439 3.218; H -1.132 -2.513 3.280; H 0.053 -1.241 3.657; H -1.692 -0.942 3.819"}}, {"species": "H", "spin_in_ωB97M-V": "doublet"}], "relaxed_again_in_plane_waves": {"method": "From the same search, relaxed in rev-vdW-DF2 with the spin held, and with vibrations by finite differences. Its entropy is harmonic, at 1 bar, with softer modes raised to 50 cm⁻¹.", "species": [{"species": "CH3CHNCH3", "in_rev-vdW-DF2": {"spin": "singlet", "entropy_at_298_K_J_per_mol_K": 296, "wavenumbers_cm⁻¹_(imaginary_as_negative)": "159 223 257 310 533 836 864 1033 1050 1080 1098 1147 1331 1360 1385 1423 1424 1426 1447 1698 2842 2871 2938 2974 2986 2992 3048"}}]}, "run_times": ["search over shapes, conformers and spins, with the learned potential OrbMol-v2, 4 runs (4 to 11 atoms): 16 to 42 s each on 4 vCPUs (AMD EPYC).", "rev-vdW-DF2 relaxations and vibrations in plane waves, in the DFT code (11 atoms): 522 s on 8 vCPUs (AMD EPYC).", "single points in four functionals in plane waves, in the DFT code, 6 runs (1 to 11 atoms): 67 to 171 s each on 8 vCPUs (AMD EPYC).", "PBE0-D3(BJ) relaxations and vibrations, in the DFT code, 5 runs (1 to 11 atoms): 3 to 36 s each on 4 vCPUs (AMD EPYC).", "single points in four functionals, with PBE0's charges and bond orders, in the DFT code, 5 runs (1 to 11 atoms): 4 to 45 s each on 4 vCPUs (AMD EPYC).", "survey of the ways to fall apart, with the learned potential OrbMol-v2 (11 atoms): 28 s on 4 vCPUs (Intel Xeon).", "CCSD(T) in a triple-zeta basis, and MP2 in a quadruple-zeta one, in the DFT code, 2 runs (10 to 11 atoms): 16 to 52 s each on 8 vCPUs (AMD EPYC).", "CCSD(T) in a triple-zeta basis, and MP2 in a quadruple-zeta one, in the DFT code, 3 runs (1 to 7 atoms): 2 to 23 s each on 4 vCPUs (AMD EPYC)."]}